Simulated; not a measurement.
{"formula": "WSCl4", "space_group": "P-1", "property": "relaxed structure and formation energy", "method": {"name": "r²SCAN+U+rVV10 (U = 3 eV on W)", "program": "dft", "known_error": "On oxides and halides with a U in our tests, it missed measured formation enthalpies by 0.03 eV per atom and volumes by 2% on average. Its competing phases and elements may have used any of our builds. Put on one zero, their energies agreed within 0.13 meV per atom in nine of ten, but about one magnetic run in fifty ended in another state."}, "notes": ["A learned potential took the relaxation's first steps, and DFT finished it. No distortion of lower symmetry was looked for, except any that an order of spins or orbitals brings, so the crystal may be unstable against one.", "The values with spin–orbit coupling rest on a further run, with no atom moved. All the others leave it out.", "The hull is built from a list of measured and predicted phases of these elements, in the same method. Most of those were relaxed by a learned potential and then loosely by DFT, which in a few left the potential's cell as it was.", "The energies of the metals with a U, and of O₂, F₂ and Cl₂, each have a shift that is fitted to measured formation enthalpies.", "A label such as Cl1 counts that element's sites, in the structure's order.", "The formation energy is relative to W's fitted energy, orthorhombic S₈ and Cl₂'s fitted energy.", "Another structure of this formula may hold other molecules, as an isomer does, and then isn't a form of the same compound.", "The formation energy isn't corrected for spin–orbit coupling.", "In our tests on five chlorides and bromides, the gap in r²SCAN with a U was up to 1.5 eV too narrow."], "caution": "Some of these results are doubtful; see the notes after them.", "structure": {"cell": {"a": 6.046, "b": 6.883, "c": 8.181, "alpha": 75.89, "beta": 68.71, "gamma": 86.11}, "sites": [["W", "2i", 0.1393, 0.2599, 0.2819], ["S", "2i", 0.3118, 0.5376, 0.203], ["Cl", "2i", 0.0792, 0.2338, 0.0277], ["Cl", "2i", 0.1208, 0.1565, 0.5819], ["Cl", "2i", 0.2511, 0.655, 0.6042], ["Cl", "2i", 0.4514, 0.0488, 0.2136]], "relaxed_in": "r²SCAN+U+rVV10 (U = 3 eV on W)", "before_relaxation": {"source": "a calculated one from the Materials Project", "space_group": "P-1", "cell": {"a": 6.23, "b": 7.175, "c": 8.374, "alpha": 75.99, "beta": 68.84, "gamma": 85.18}, "sites": [["W", "2i", 0.1404, 0.2601, 0.2838], ["S", "2i", 0.3059, 0.5251, 0.2048], ["Cl", "2i", 0.0782, 0.2319, 0.0376], ["Cl", "2i", 0.1238, 0.161, 0.5741], ["Cl", "2i", 0.2397, 0.6594, 0.6051], ["Cl", "2i", 0.4399, 0.051, 0.2176]]}}, "values": {"formation_energy_eV_per_atom": -0.798, "energy_above_hull_meV_per_atom": 42, "band_gap_eV": 2.3, "gap_is_direct": false, "least_direct_gap_eV": 2.32, "density_g_per_cm3": 3.86, "volume_Å3_per_atom": 25.63, "magnetic_order": "none", "band_gap_with_spin_orbit_eV": 2.24, "least_direct_gap_with_spin_orbit_eV": 2.25, "dimensions_of_bonding": 0, "is_polar": false, "nearest_neighbours_Å": {"W–S": 2.08, "W–Cl": 2.29}, "neighbours": {"W": "1 S at 2.08 Å and 5 Cl (3 at 2.29, 1 at 2.35 and 1 at 3.12 Å)", "S": "1 W at 2.08 Å", "Cl1": "1 W at 2.29 Å", "Cl2": "2 W at 2.35 and 3.12 Å (103° apart)", "Cl3": "1 W at 2.29 Å", "Cl4": "1 W at 2.29 Å"}, "lowest_mixture_of_other_formulas": [{"formula": "WCl5", "space_group": "P-1", "share_of_atoms": 0.5, "formation_energy_eV_per_atom": -0.957, "structure_is_by_analogy": true}, {"formula": "WCl3", "space_group": "R-3", "share_of_atoms": 0.333, "formation_energy_eV_per_atom": -1.085}, {"formula": "S", "share_of_atoms": 0.167}], "energy_above_that_mixture_meV_per_atom": 42}, "measured": ["Measured: density 3.76 g/cm³ (single crystal, X-ray density, X-ray diffraction).", "Measured: volume 26.27 Å³/atom (diffraction)."], "notes_on_the_results": {"notes": ["Through its 1 S and 5 Cl, W shares an edge with 1 W.", "The strongest bonds, judged by their lengths, form separate W₂S₂Cl₈ groups, and the shortest contact between those is S–S at 3.42 Å.", "Another structure of this formula, a measured one (COD 4344368) in space group P2_1/c, lies 1 meV per atom above the crystal, which counts as a tie, and has nearly the same volume.", "No moments survive from a start with parallel spins.", "Occupations of the d shells' natural orbitals, out of 1 for each spin, with U = 3 eV on W: W, 0.49, 0.46 × 2, 0.44, 0.29 in both spins.", "The band gap is indirect, from a point near k = (0.5, 0.33, 0.2) to the zone-boundary point k = (0.5, 0, 0). The least direct gap lies at the zone-boundary point k = (0.5, 0, 0). Here k is in the reciprocal axes of the conventional cell."]}, "run_times": {"relaxation_and_ground_state": ["r²SCAN+U+rVV10 single point (12 atoms, 36 k-points, spin-polarised): 6 s on 16 vCPUs (Intel Xeon).", "r²SCAN+U+rVV10 single point (12 atoms, 24 k-points): 15 s on 4 vCPUs (Intel Xeon).", "r²SCAN+U+rVV10 relaxation, 2 runs (12 atoms): 13 s (144 k-points, 2 steps) and 18 s (36 k-points, 8 steps) on 16 vCPUs (Intel Xeon).", "r²SCAN+U+rVV10 single point with band energies, 2 runs (12 atoms, 144 k-points): 13 s (bands at 32 k-points) and 21 s (bands at 141 k-points) on 16 vCPUs (Intel Xeon).", "r²SCAN+U+rVV10+SOC single point with band energies (12 atoms, 24 k-points, bands at 14 k-points): 11 s on 16 vCPUs (Intel Xeon).", "Together these used 23 vCPU-minutes."]}}